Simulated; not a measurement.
{"formula": "C14H16", "space_group": "P-1", "property": "band gap under pressure", "method": {"name": "r²SCAN+rVV10, from cells of slightly less and more volume with the shape and atoms relaxed, at 0 K", "program": "dft", "known_error": "In our tests of r²SCAN on nine mostly stiff crystals without moments, the gap's dE/d ln V was on average 1.0 eV from the measured one and its dE/dP 7 meV per GPa, though a soft crystal's error per GPa can be many times that."}, "notes": ["Its molecules, chains or layers are only weakly bound to one another, so the modulus, and any slope per GPa, is rough.", "The remaining notes are on the crystal's structure and ground state.", "In a crystal of molecules, the gap in r²SCAN+rVV10 was typically 35 to 45% narrower than by G₀W₀ in our tests."], "caution": "Some of these results are doubtful; see the notes after them.", "values": {"gap_slope_with_pressure_meV_per_GPa": -54.6, "gap_slope_with_log_volume_eV": 0.6, "least_direct_gap_slope_with_log_volume_eV": 0.78, "hydrostatic_bulk_modulus_GPa": 11.1}, "structure": {"cell": {"a": 6.227, "b": 8.431, "c": 10.402, "alpha": 67.51, "beta": 81.26, "gamma": 74.58}, "sites": [["C", "2i", 0.0127, 0.1172, 0.1277], ["C", "2i", 0.0033, 0.2522, 0.1673], ["C", "2i", 0.146, 0.8231, 0.3846], ["C", "2i", 0.2228, 0.2508, 0.206], ["C", "2i", 0.2403, 0.9971, 0.1399], ["C", "2i", 0.2442, 0.3318, 0.3085], ["C", "2i", 0.2669, 0.8047, 0.2522], ["C", "2i", 0.2621, 0.8978, 0.4342], ["C", "2i", 0.3006, 0.4212, 0.1566], ["C", "2i", 0.2918, 0.2824, 0.7968], ["C", "2i", 0.3429, 0.4015, 0.6491], ["C", "2i", 0.3807, 0.0822, 0.197], ["C", "2i", 0.4647, 0.9302, 0.3355], ["C", "2i", 0.5073, 0.7742, 0.287], ["H", "2i", -0.0164, 0.7953, 0.424], ["H", "2i", 0.1264, 0.9059, 0.9084], ["H", "2i", 0.1432, 0.6445, 0.8301], ["H", "2i", 0.0912, 0.3926, 0.3532], ["H", "2i", 0.1864, 0.5414, 0.0986], ["H", "2i", 0.1524, 0.2208, 0.8142], ["H", "2i", 0.2297, 0.7092, 0.2171], ["H", "2i", 0.2378, 0.4192, 0.5683], ["H", "2i", 0.2108, 0.9411, 0.5219], ["H", "2i", 0.3118, 0.9863, 0.0399], ["H", "2i", 0.3148, 0.3189, 0.8823], ["H", "2i", 0.3807, 0.266, 0.3777], ["H", "2i", 0.4001, 0.5179, 0.6353], ["H", "2i", 0.395, 0.0522, 0.6243], ["H", "2i", 0.4753, 0.4138, 0.1227], ["H", "2i", 0.5258, 0.1122, 0.1269]], "relaxed_in": "r²SCAN+rVV10", "starting_structure": "a measured one from the Crystallography Open Database"}, "ground_state": {"method": "r²SCAN+rVV10", "program": "dft", "energy_above_hull_meV_per_atom": 224, "band_gap_eV": 4.44, "magnetic_order": "none"}, "notes_on_the_results": {"notes": ["With 2% less and more volume (steps of 0.02 in ln V), and the shape and atoms relaxed, the pressure changes by +0.24 and −0.20 GPa, which is a bulk modulus of 11.1 GPa. Each 1% of volume changes a by 0.35%, b by 0.24% and c by 0.42%, and the angles too.", "The r²SCAN+rVV10 gap changes by −12 meV when squeezed and by +12 meV when stretched, so dE/d ln V is 0.60 eV and dE/dP is −54.6 meV per GPa.", "The least direct gap changes by −16 meV when squeezed and by +15 meV when stretched, so its dE/d ln V is 0.78 eV and its dE/dP is −70.6 meV per GPa.", "A slope of under 1 eV in the volume is within the method's error, so even its sign is unsure.", "The remaining notes are on the crystal's structure and ground state.", "Its volume ends 8% smaller than in the measured structure from which it began. The calculation leaves out thermal and zero-point expansion."]}, "run_times": {"this_property": ["r²SCAN+rVV10 relaxation in a fixed cell, 11 runs (60 atoms, 96 k-points): from 36 s (9 steps) to 3.2 min (10 steps) on 16 vCPUs, summing to 15 min.", "r²SCAN+rVV10 single point with band energies, 3 runs (60 atoms, 24 k-points): from 16 s (bands at 76 k-points) to 22 s (bands at 77 k-points) on 16 vCPUs (Intel Xeon), summing to 58 s.", "Together these used 4.3 vCPU-hours."]}}